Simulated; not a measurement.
{"formula": "AgIn2AsS2", "space_group": "I-4m2", "property": "point defect", "of": {"defect": "S on As's site"}, "method": {"name": "r²SCAN+rVV10 supercell at one k-point, searched from several starting structures in PBEsol, corrected for its size, and set against HSE06's band edges", "program": "VASP 6.6.1, with our DFT code for the band edges and the permittivity, and pydefect 0.10.1 for the correction"}, "notes": ["Charges from +1 to −1 were calculated, in a supercell of 54 atoms whose images lie 12.5 Å apart. There, at one mean-value k-point, away from Γ, VASP relaxed eight defect structures with PBEsol, and then, with r²SCAN+rVV10, the best at each charge that the defect held. A relaxation stops, often at its first step in the second functional, once it is predicted to gain under 4 meV more in the first or 8 meV in the second, and that gain is counted. One that runs out of steps may have up to 50 meV left. The size correction (after Kumagai and Oba) uses a static permittivity of 9.9 to 12.2 by axis, from our DFT code's perturbation theory with r²SCAN. That functional gives this crystal a direct gap of only 0.28 eV, so the permittivity is a rough one, from a coarse k-mesh that avoids the points of high symmetry.", "The remaining notes are on the crystal's structure and ground state.", "r²SCAN+rVV10 puts Cu's and Ag's filled d levels too high, so such a compound's gap is typically 0.6 to 1.1 eV too narrow, and can close."], "caution": "Some of these results are doubtful; see the notes after them.", "structure": {"cell": {"a": 4.153, "c": 17.762}, "sites": [["Ag", "2a", 0, 0, 0], ["In", "4e", 0, 0, 0.3378], ["As", "2c", 0, 0.5, 0.25], ["S", "4f", 0, 0.5, 0.5826]], "relaxed_in": "r²SCAN+rVV10", "starting_structure": "a calculated one, made by putting other elements into a structure from the Materials Project or the Crystallography Open Database and relaxing it with the learned potential PET-OMat"}, "values": {"host_band_gap_eV": 0.8, "stable_charges": [1, 0], "transition_levels": [{"charges": "+1/0", "above_valence_band_eV": 0.79, "below_conduction_band_eV": 0.01, "kind": "shallow donor"}], "formation_energy_with_fermi_level_at_valence_band_top_eV": {"+1": -0.44, "0": 0.34}, "formation_energy_with_fermi_level_in_mid_gap_eV": -0.04, "growth_for_these_energies": {"favours_the_defect": "most", "chemical_potentials_from_elements_at_0_K_eV": {"S": -0.83, "As": 0.0}, "in_equilibrium_with": ["the phases into which the crystal would decompose, in its place", "elemental Ag", "elemental As", "solid InAs from the Materials Project", "solid AgIn₅S₈ from the Materials Project"]}}, "ground_state": {"method": "r²SCAN+rVV10", "program": "our DFT code", "energy_above_hull_meV_per_atom": 54, "magnetic_order": "none"}, "notes_on_the_results": {"notes": ["Aligned by the mean electrostatic potential, HSE06's valence-band top lies 0.35 eV below r²SCAN+rVV10's, and its conduction-band bottom 0.22 eV above r²SCAN+rVV10's, whose gap is 0.23 eV with the supercell's settings. Unless it is said below, a deep level stays put while those edges move, so its depth changes by that edge's shift.", "The level (+1/0) is shallow: no deeper state of its electron was found by a search that began in PBEsol, and a hydrogen-like model with a calculated band mass of 0.093 free-electron masses binds it by under 0.01 eV.", "At a charge of +1, it has 4 In at 2.63 Å, where As had 4 In at 2.60 Å.", "These energies put the crystal 54 meV per atom above its competing phases of other formulas, so it is taken as level with them, which narrows the chemical potentials' range or fixes them.", "At a charge of −1 the extra electrons spread widely from each of the search's usual starting structures that settled in PBEsol, whose conduction band lies too low. So two distorted starting structures were relaxed again at a k-point where that band lies 0.72 eV higher. The lowest structure that kept those electrons localised was relaxed in r²SCAN+rVV10 at the usual k-point, and kept them there too.", "With the Fermi level at the valence-band top, the formation energy is 2.26 eV at a charge of −1. By these runs that charge is never stable, and in a larger cell the defect may not keep it.", "With the Fermi level less than 0.44 eV above the valence-band top its energy is below zero, so it would form until it had pushed the Fermi level back. No growth is in equilibrium with so unstable a crystal. Its own atoms' chemical potentials are on average 0.05 eV higher than those that are used, and one element's may be many times that, which would shift the formation energies, but not the levels.", "With so narrow a gap in r²SCAN the bands are far from parabolic, so the band mass is rough, and so is a shallow level's depth. Only the nearest neighbours are listed, so longer bonds may be left out."], "on_the_method": {"known_error": "This sort of defect wasn't checked systematically, but donors' levels deeper than 0.1 eV were 0.4 eV from measured ones on average, and anion vacancies' 0.6 eV; formation energies were 0.5 eV off for Schottky and Frenkel pairs, nearly all in halides, and a like calculation of neutral oxygen vacancies was 0.8 eV off."}}, "run_times": {"this_property": ["Our DFT code, r²SCAN single point, 2 runs (6 atoms): 6 s (64 k-points) and 10 s (243 k-points) on 4 vCPUs (Intel Xeon).", "Our DFT code, r²SCAN single point with band energies, 3 runs (6 atoms, 144 k-points): from 9 s (bands at 3 k-points) to 32 s (bands at 87 k-points) on 4 vCPUs, summing to 57 s.", "Our DFT code, HSE06 single point, 2 runs (6 atoms, 147 k-points): 35 to 60 s each on 16 vCPUs (AMD EPYC).", "Our DFT code, HSE06 single point with band energies (6 atoms, 147 k-points, bands at 3 k-points): 84 s on 16 vCPUs (AMD EPYC).", "Our DFT code, r²SCAN single point with band energies (6 atoms, 147 k-points, bands at 4 k-points): 7 s on 4 vCPUs (AMD EPYC).", "Our DFT code, r²SCAN DFPT permittivity and Born charges with their ground state (6 atoms, 64 k-points): 3.4 min on 4 vCPUs (AMD EPYC).", "Our DFT code, r²SCAN DFPT Γ-point phonons with their ground state (6 atoms, 64 k-points): 12 min on 4 vCPUs (AMD EPYC).", "pydefect, finite-size charge corrections, 9 runs: 2 to 3 s each on 4 vCPUs (AMD EPYC), summing to 19 s.", "Its runs, timed or not, include those on the perfect crystal, and any on an element, but not those behind its hull of competing phases."]}}